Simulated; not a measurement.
{"what": "Modifying a surface, as before an etch: added Cl, on W(110), with half a layer of O in threefold hollows (2×1)", "coverage": "8 Cl atoms in the cell, which is 7.1 per nm², or 1/2 for each (1×1) cell of the unreconstructed face", "series": "The coverage changes, through 4, 8, 12 and 16 in the cell.", "method": "Plane-wave PAW DFT in our DFT code, with a smooth cutoff centred on 570 eV, a Γ-centred 3×3 mesh, a dipole correction, and Gaussian smearing of 0.2 eV, extrapolated to zero. Slabs and gases were relaxed in r²SCAN+rVV10. RPBE and rev-vdW-DF2 are single points on the r²SCAN+rVV10 structures and lattice, and of those only rev-vdW-DF2 has dispersion. The cell keeps the untreated lattice, so a modified layer can be strained. Energies have no zero-point, thermal or spin–orbit terms, and none is a barrier. Each slab's energy had a search for lower electronic states, spin-polarised ones included. Each gas is the lowest of a few shapes, in each functional's own lowest spin, which needn't be the measured ground state.", "starting_surface": "W₆₄O₈, over 113.1 Å². The slab was cut from the bulk crystal, with 4 atomic layers. The lowest 2 are held at the bulk's places.", "search": "Basin hopping with short anneals, on the learned potentials PET-MAD-XS and PET-MAD-S (1.6), which have no spin, tried 13,093 structures, with the added atoms on the surface, in its bonds and beneath it. From the lowest, 200 more were tried on another learned potential. The lowest structures on like materials, at a neighbouring coverage (after a further search) and with other added elements were also tried here, first on a learned potential. The surface's own atoms could move, but none was added or lost. A structure didn't count if a molecule had come off, if two like added atoms had bonded, if one lay among the held atoms, or if it stood over 6 Å above the starting top. DFT calculated 16 of them and relaxed 4, with PET-MAD-S choosing the optimiser's steps. DFT ranked them without spin, apart from the few that had a search for lower states, and then tried 5 of the others again with spin. The lowest in this cell needn't be the real surface's form, nor one that it can reach.", "known_errors": "This kind's check against measurements passed for structures, and missed for energies and levels. In r²SCAN+rVV10, 25 bond lengths of adatoms on metals, Si and Ge were off by a mean 1.3% (0.03 Å), and the commonest site was right in all 30 layers, though for I on Ni(100) the lowest structure was a rebuilt one, and not the measured overlayer. It overbound H, O, Cl and I on metals by a mean 12% of the bond to the free atom (0.41 eV in 14 cases, against a mark of 8%), and by 28% in the four with a halogen. On those 14, rev-vdW-DF2 erred by 12% and RPBE by 5%. They take the lowest calculated coverage, which can be below the measured one. In r²SCAN+rVV10, eight changes of a work function, ionisation energy or electron affinity were off by a mean 38% (0.51 eV, against a mark of 25%), and 11 of 12 measured signs were right. The largest error was 87% (2.6 eV), for O on diamond, where the search found a rebuilt layer that the real surface needn't have. Against nine measured enthalpies of reactions among main-group gases, the bare electronic energies were off by a mean 2% (0.16 eV) in r²SCAN+rVV10, 8% in RPBE, 5% in rev-vdW-DF2 and 2% in HSE06. Against four of tungsten's fluorides, which also lack spin–orbit coupling, r²SCAN+rVV10 overbound by a mean 7% (0.9 eV). Removal energies haven't been checked against measurements, and aren't etch rates. They can jump by several eV between coverages, with how well the hole heals. Of about 1,600 whose remaining atoms another calculation also reached, a fifth were over 10% lower with the rest in its lowest known form. RPBE's removal energies can be far below the others'. In one test each on Si, TiN and HfO₂, relaxing the slabs in RPBE at its own volume raised them by 1, 5 and 19% (up to 0.65 eV), which closed under a fifth of that difference. A second search, twice as hard and from another seed, ended over 0.05 eV a cell above or below the first in 3 of 78 plain overlayers, and in 33 of 76 rebuilt layers. Those 33 differed by a median 3% of the mean reaction energy (0.04 eV), and four by over 10%. On the same structures and one k-point, VASP differed from our DFT code by a mean 0.7% in both 173 reaction energies (0.01 eV) and 100 removal energies (0.03 eV). Lower structures can still have been missed. A rebuilt layer's shift of levels depends on the structure that its search ended in, which all the methods share. In 76 such layers a second search moved it by a mean 22% (0.24 eV) in r²SCAN+rVV10, and by up to 2 eV, with a change of sign. It moved 78 plain overlayers' shifts by a mean 4%, and seven of those by 0.05 to 0.5 eV.", "lowest_structure_in_r²SCAN+rVV10": "Back bonds broken in the cell: 8. Added atoms that lie beneath a neighbour: 0. The starting surface's adsorbed O counts among its own atoms, so an O's hop to another site also breaks back bonds. New bonds among the surface's own atoms: 8 W–O.", "reaction_energies_eV (negative is downhill)": [{"reaction": "1/2 Cl₂(g) → Cl(surface)", "mean_from_the_starting_surface": {"r²SCAN+rVV10": -2.19, "RPBE": -1.29, "rev-vdW-DF2": -1.94}, "methods_on_its_sign": "they agree", "mean_from_4_to_8_in_the_cell": {"r²SCAN+rVV10": -1.72, "RPBE": -0.78, "rev-vdW-DF2": -1.51}}, {"reaction": "Cl(g) → Cl(surface)", "mean_from_the_starting_surface": {"r²SCAN+rVV10": -3.5, "RPBE": -2.59, "rev-vdW-DF2": -3.36}, "methods_on_its_sign": "they agree"}, {"reaction": "HCl(g) → Cl(surface) + 1/2 H₂(g)", "mean_from_the_starting_surface": {"r²SCAN+rVV10": -1.23, "RPBE": -0.39, "rev-vdW-DF2": -1.08}, "methods_on_its_sign": "they agree"}], "taking_off_an_atom": {"about": "The energy to take one atom of the surface into the gas, alone or with ligands from within 5 Å. PET-MAD-S ranked up to 12 unlike atoms that have enough within that reach, mostly with only their own and the nearest others, and DFT relaxed what the easiest of those left behind. That had no further search, so each value is an upper bound on its reaction's energy in this cell. A lone atom was taken from a modified site. Bonds and moves are net changes, since a like atom can drop into the hole. Only these products were tried.", "from_this_surface": [{"leaves_as": "W(g)", "its_unpaired_electrons_in_r²SCAN+rVV10": 6, "energy_eV": {"r²SCAN+rVV10": 9.31, "RPBE": 8.16, "rev-vdW-DF2": 9.58}, "methods_on_the_sign": "they agree", "bonds_cut": {"W–W": 6, "W–O": 1, "W–Cl": 2}, "atoms_tried": 2, "largest_move_of_the_rest_Å": 0.28}, {"leaves_as": "WO₂Cl₂(g)", "its_unpaired_electrons_in_r²SCAN+rVV10": 0, "energy_eV": {"r²SCAN+rVV10": 4.35, "RPBE": 0.41, "rev-vdW-DF2": 3.53}, "methods_on_the_sign": "they agree", "bonds_cut": {"W–W": 6, "W–O": 4, "W–Cl": 5}, "its_ligands": "It had 3 of its 4 ligands, and took 1 from other atoms.", "atoms_tried": 2, "largest_move_of_the_rest_Å": 2.29}, {"leaves_as": "WOCl₄(g)", "its_unpaired_electrons_in_r²SCAN+rVV10": 0, "energy_eV": {"r²SCAN+rVV10": 6.0, "RPBE": 1.6, "rev-vdW-DF2": 5.14}, "methods_on_the_sign": "they agree", "bonds_cut": {"W–Cl": 10, "W–W": 6, "W–O": 2}, "its_ligands": "It had 3 of its 5 ligands, and took 2 from other atoms.", "atoms_tried": 2, "largest_move_of_the_rest_Å": 0.4}], "from_the_starting_surface": [{"leaves_as": "W(g)", "its_unpaired_electrons_in_r²SCAN+rVV10": 6, "energy_eV": {"r²SCAN+rVV10": 9.83, "RPBE": 8.73, "rev-vdW-DF2": 10.1}, "methods_on_the_sign": "they agree", "bonds_cut": {"W–W": 6, "W–O": 1}, "atoms_tried": 2, "largest_move_of_the_rest_Å": 0.37}]}, "the_modified_layer": {"about": "All in r²SCAN+rVV10, as means over each group. For the surface's own atoms, two numbers are the values before and after the modification. Bonds are judged by distance. A back bond joins two of the starting surface's atoms, other than H and terminal groups, and counts as broken once it's 25% longer or another atom has gone into it. ICOHP (more negative for a stronger covalent bond, and not a bond energy) and the bond order ICOBI come from our DFT code's own, still provisional projection, and compare only between bonds of the same elements. Bader's charges are left out where their basins are in doubt. Löwdin's depend on the projection, and show only trends.", "added_atoms": [{"atoms": "8 Cl, bonded to 3 W", "height_over_those_Å": 1.95, "Bader_charge_e": -0.51, "Löwdin_charge_e": -0.16, "Cl–W": {"length_Å": 2.572, "range_Å": [2.45, 2.63], "ICOHP_eV": -2.04, "ICOBI": 0.29}}], "lowest_and_highest_added_atom_over_the_starting_top_Å": [0.78, 0.78], "mean_distance_to_the_nearest_like_added_atom_Å": {"Cl": 3.16}, "the_surface's_atoms": [{"atoms": "8 W, bonded to 1 Cl of the added atoms", "rise_Å": 0.05, "Bader_charge_e": [0.51, 0.9], "change_of_Löwdin_charge_e": 0.16, "back_bonds_an_atom": {"before": 7.5, "kept": 7.0, "broken": 0.5, "new": {"O": 1.0}}, "kept_back_bonds": {"to": "O, W", "length_Å": [2.635, 2.649], "ICOHP_eV": [-2.6, -2.4], "ICOBI": [0.532, 0.473]}}, {"atoms": "8 W, bonded to 2 Cl of the added atoms", "rise_Å": -0.03, "Bader_charge_e": [0.51, 0.65], "change_of_Löwdin_charge_e": 0.01, "back_bonds_an_atom": {"before": 7.5, "kept": 7.0, "broken": 0.5}, "kept_back_bonds": {"to": "O, W", "length_Å": [2.634, 2.614], "ICOHP_eV": [-2.6, -2.62], "ICOBI": [0.531, 0.509]}}], "broken_back_bonds_in_the_cell": 8}, "levels_eV": {"work_function_before_and_after": {"r²SCAN+rVV10": [5.13, 4.82], "RPBE": [4.84, 4.53], "rev-vdW-DF2": [5.27, 4.89]}, "its_change": {"r²SCAN+rVV10": -0.31, "RPBE": -0.32, "rev-vdW-DF2": -0.37}}, "other_structures": {"others_that_r²SCAN+rVV10_relaxed_to_within_0.01_to_0.2_eV_a_cell": 0, "some_with_other_sites_or_bonds (which needn't be the next lowest)": [{"r²SCAN+rVV10_energy_above_this_one_eV_a_cell": 1.1, "added_atoms": "8 Cl bonded to 2 W. Broken bonds of the surface's own: 4. New ones: 4."}, {"r²SCAN+rVV10_energy_above_this_one_eV_a_cell": 1.85, "added_atoms": "4 Cl bonded to 2 W; 4 Cl bonded to 3 W. Broken bonds of the surface's own: 0."}]}, "structure": {"about": "Relaxed in r²SCAN+rVV10, in Cartesian Å, and without its 32 deepest atoms.", "cell": [[10.951, 0.0, 0.0], [-3.65, 10.325, 0.0], [0.0, 0.0, 27.0]], "added": ["Cl 5.96 3.53 10.64", "Cl 9.61 0.95 10.64", "Cl 2.31 6.11 10.64", "Cl 4.14 0.95 10.64", "Cl 7.79 6.11 10.64", "Cl 4.14 8.69 10.64", "Cl -1.34 8.69 10.64", "Cl 0.49 3.53 10.64"], "others": ["O 3.20 3.55 9.87", "O 5.02 6.13 9.87", "O 1.37 8.71 9.87", "O 6.85 0.96 9.87", "O -0.45 6.13 9.87", "O 8.67 3.55 9.87", "O 6.85 8.71 9.87", "O 1.37 0.97 9.87", "W 7.22 2.63 8.74", "W 10.88 0.05 8.74", "W 3.57 5.22 8.74", "W 5.40 7.80 8.74", "W 5.40 0.05 8.74", "W 9.05 5.22 8.74", "W -0.08 7.80 8.74", "W 1.75 2.63 8.74", "W 2.64 7.81 8.66", "W 6.29 5.23 8.66", "W 4.47 2.65 8.66", "W 8.12 0.07 8.66", "W 8.12 7.81 8.66", "W 9.94 2.65 8.66", "W 0.82 5.23 8.66", "W 2.64 0.07 8.66", "W 3.63 9.05 6.49", "W -0.02 3.88 6.49", "W 5.46 3.88 6.49", "W 3.63 1.30 6.49", "W 7.28 6.46 6.49", "W -1.84 9.05 6.49", "W 9.11 1.30 6.49", "W 1.81 6.47 6.49", "W 0.90 9.04 6.47", "W 6.37 1.30 6.47", "W 8.20 3.88 6.47", "W 6.37 9.04 6.47", "W 0.90 1.30 6.47", "W 2.72 3.88 6.47", "W 4.55 6.46 6.47", "W -0.93 6.46 6.47"]}, "second_search": {"method": "A random sample of series was searched again, twice as hard and from another seed, with the same DFT. The rest of this record is the first search's.", "lowest_structure_in_r²SCAN+rVV10": "Back bonds broken in the cell: 8. Added atoms that lie beneath a neighbour: 0. The starting surface's adsorbed O counts among its own atoms, so an O's hop to another site also breaks back bonds. New bonds among the surface's own atoms: 8 W–O.", "mean_energy_of 1/2 Cl₂(g) → Cl(surface), eV": {"r²SCAN+rVV10": -2.19, "RPBE": -1.29, "rev-vdW-DF2": -1.94}, "change_of_the_work_function_eV": {"r²SCAN+rVV10": -0.31, "RPBE": -0.32, "rev-vdW-DF2": -0.38}}, "run_times": ["r²SCAN+rVV10 relaxation of the starting surface in our DFT code, with other functionals' single points (72 atoms): 5,032 s on 16 vCPUs (Intel Xeon).", "r²SCAN+rVV10 relaxations of a gas in our DFT code, with other functionals' single points, 7 runs (1 to 6 atoms): 29 to 565 s each on 8 vCPUs (AMD EPYC, Intel Xeon).", "relaxations with the treatment undone, on the learned potential PET-MAD-S (1.6): 14 s on 32 vCPUs (AMD EPYC).", "r²SCAN+rVV10 relaxations of the surfaces that products leave behind, in our DFT code, with other functionals' single points, 2 runs (71 to 79 atoms): 1,693 to 5,003 s each on 32 vCPUs (AMD EPYC 9755, Intel Xeon).", "basin hopping on the learned potentials PET-MAD-XS and PET-MAD-S (1.6), 5 runs (80 atoms): 991 to 3,469 s each on 16 vCPUs (AMD EPYC).", "random changes to structures, with no calculation, 2 runs: 6 to 9 s each on 4 vCPUs (AMD EPYC, Intel Xeon).", "relaxations with a learned potential, and not DFT, 5 runs (80 atoms): 1 to 23 s each on one shared H100.", "r²SCAN+rVV10 relaxations of a coverage's candidates in our DFT code, with other functionals' single points, 4 runs (80 atoms): 1,799 to 6,839 s each on 32 vCPUs (AMD EPYC, AMD EPYC 9755, Intel Xeon)."]}